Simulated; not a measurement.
{"formula": "PdSe", "space_group": "P4_2/mbc", "property": "an insulator's quasiparticle gap, as photoemission measures it", "method": {"name": "G₀W₀, starting from the crystal as relaxed in r²SCAN", "program": "dft", "settings": {"start": "r²SCAN"}, "as_run": ["G₀W₀ from r²SCAN, by the DFT code, on the structure that r²SCAN relaxed in the DFT code, with the screening's full dependence on frequency and without spin–orbit coupling or phonons."], "by_quantity": ["band gap, least direct gap: G₀W₀ from r²SCAN"], "in_general": "One step of many-body perturbation theory corrects a starting functional's band edges for screened exchange and correlation. Excitons, phonons and spin–orbit coupling, which usually lower absorption edges, are left out. Started from r²SCAN it averaged 0.1 eV above 24 simple solids' measured gaps, and started from HSE06 0.3, scattering by 0.2. From r²SCAN, shallow filled d levels left gaps too narrow, by 1.4 eV in CuCl and 0.5 in ZnO, probably partly because our basis is incomplete. The DFT code calculates the quasiparticle levels. Our own scripts extrapolate them in plane waves and k-points, interpolate the corrections onto the crystal's denser bands, and for heavy atoms may estimate spin–orbit coupling from its effect in r²SCAN."}, "notes": ["G₀W₀ from r²SCAN, by the DFT code, on the structure that r²SCAN relaxed in the DFT code, with the screening's full dependence on frequency and without spin–orbit coupling or phonons."], "caution": "Some of these results are doubtful; see the notes after them.", "structure": {"cell": {"a": 11.688, "c": 7.057}, "sites": [["Pd", "8g", 0.1128, 0.6128, 0.25], ["Pd", "8h", 0.0448, 0.1303, 0], ["Pd", "8h", 0.2314, 0.3578, 0], ["Se", "8g", 0.4036, 0.9036, 0.25], ["Se", "16i", 0.1103, 0.823, 0.2245]], "relaxed_in": "r²SCAN", "starting_structure": "a measured one from the Crystallography Open Database"}, "values": {"band_gap_by_G₀W₀_from_r²SCAN_in_eV": 0.7, "least_direct_gap_by_G₀W₀_from_r²SCAN_in_eV": 0.8, "excess_of_the_least_direct_gap_over_the_band_gap_by_G₀W₀_from_r²SCAN_in_eV": 0.1}, "notes_on_the_results": {"notes": ["Band gap by G₀W₀: 0.70 eV, indirect, from Γ to a point near k = (0.47, 0, 0.5). The least direct gap is 0.80 eV, at a point near k = (0.42, 0, 0.5). Here k is in the reciprocal axes of the conventional cell.", "In r²SCAN, G₀W₀'s two edge states lie 0.35 eV apart. With bare exact exchange in place of r²SCAN's exchange and correlation they would lie 5.6 eV apart, so screening takes back 4.9 eV. The quasiparticles' weights Z are 0.72 at the top and 0.73 at the bottom.", "Convergence: 8 k-points, with the screening and the empty bands cut off at 100 eV, give an unconverged 0.65 eV. Extrapolating the mesh, from 2 and 8 points, changes that by 0.00 eV. Extrapolating the basis, by runs with harder PAW files and cutoffs of up to 260 eV on a coarser mesh, and by a remainder that is fitted to higher cutoffs in small cells, changes it by +0.05 eV. An edge lies between the mesh's points, where the correction is interpolated. The numerical error is about ±0.05 eV, mostly from the basis.", "Spin–orbit coupling narrows r²SCAN's gap by 0.03 eV."], "on_the_method": {"caveats": ["An edge lies between the mesh's points, where the correction is interpolated. The numerical error is about ±0.05 eV, mostly from the basis."], "uncertainty_of_the_calculation": {"band gap": "0.05 eV"}}}, "run_times": {"this_calculation": ["G₀W₀@r²SCAN quasiparticle energies with their ground state, 3 runs (48 atoms, 2 k-points): from 70 s (2,597 bands, 100 eV screening cutoff) to 92 s (2,763 bands, 105 eV screening cutoff) on 16 vCPUs (AMD EPYC), summing to 3.9 min.", "G₀W₀@r²SCAN quasiparticle energies with their ground state, 3 runs (48 atoms): from 3.2 min (2 k-points, 5,047 bands, 165 eV screening cutoff) to 17 min (2 k-points, 9,585 bands, 260 eV screening cutoff) on 60 vCPUs (AMD EPYC), summing to 24 min.", "r²SCAN+SOC single point with band energies (48 atoms, 16 k-points, with a search for the band edges over many further k-points): 7 s on one H100 GPU.", "r²SCAN single point with band energies (48 atoms, 24 k-points, bands at 3 k-points): 73 s on 4 vCPUs (Intel Xeon 6975P-C).", "Together these used 25 vCPU-hours and 7 s of an H100."]}}